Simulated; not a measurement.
{"title": "Mn dissolved in V₂N", "series": ["Guests in V₂N, between the sites", "Guests in V₂N, on the N site", "Guests in V₂N, on the V site", "Mn in conducting nitrides, between the sites", "Mn in conducting nitrides, on a metal's site", "Mn in conducting nitrides, on a non-metal's site"], "method": "Plane-wave PAW DFT in our DFT code, in a neutral periodic cell of the ideal crystal, of fixed size, at 0 K, with no zero-point energy or spin–orbit coupling. The learned potential PET-MAD-S 1.6 proposed starting structures, and gives none of the values. r²SCAN relaxed them with quicker settings: a 2×2×2 k-mesh, a smearing of 0.2 eV, coarser grids, larger cores for a host's late metals, and plane waves that fade out around 390 eV. r²SCAN's energies are single points at those structures, on a 6×6×6 mesh (interpolated from a coarser one) with that cutoff at 510 eV and a search for lower electronic and magnetic states, and are extrapolated from a smearing of 0.1 eV to none. PBEsol, RPBE and optB86b-vdW gave single points on the coarse mesh, with spin only where r²SCAN has moments and with those structures stretched to each one's own lattice, and take r²SCAN's correction for the mesh.", "definitions": "A solution energy is that of putting one guest atom in the crystal, and is positive where that costs energy. The guest comes from face-centred cubic Mn (not the measured α phase), begun antiferromagnetic, whose atoms' moments, in μB, are 3.7 in r²SCAN, 0.8 in PBEsol, 2.1 in RPBE and 1.3 in optB86b-vdW. A removed host atom goes to a reservoir at either of two limits. Each is where the host meets that pure element (body-centred cubic V; N₂ gas) or, if that comes first, where the other element's vacancies cost nothing. Each method has its own limits, which are named as in r²SCAN. These are outer bounds, which ignore antisites, the host's other compounds and any that the guest would form. A relaxation volume is by how much the defect would swell the crystal at a fixed shape (which the bulk modulus also assumes), from the cell's pressure. The strain energy is roughly what that swelling would take off the solution energy, and hasn't been taken off. A route's highest saddle includes the making of any vacancy, and so is its activation energy in equilibrium, along its easiest direction. Routes and sites that aren't listed aren't compared, and may be lower.", "known_errors": "These solution energies haven't been checked against measurements. Interstitials' barriers in compounds haven't been checked against measurements. In compounds, activation energies were on average 51% off the measured ones, and 9 of 10 were too high. That misses our mark for the values. In tests, a final mesh 1.6 times as dense moved 9 solution energies by 0.03 eV on average (0.9% of their size, and 0.06 eV at most). Cells of twice the size moved 15 solution energies by 0.05 eV on average (1.4% of their size, and 0.19 eV at most). VASP in our DFT code's place moved 9 solution energies by 0.01 eV on average (0.3% of their size, and 0.03 eV at most).", "doubts": ["Some of these results are doubtful; see the notes after them."], "host": {"name": "V₂N", "structure": "ε-Fe₂N type, a hexagonal metal with half its octahedral holes filled", "space_group": "P-31m (162)", "r²SCAN lattice constants, Å": [4.876, 4.876, 4.515], "r²SCAN bulk modulus, GPa": 287, "supercell": "108 sites, at least 10.75 Å from their images", "formation energy, eV per atom": {"r²SCAN": -1.1, "PBEsol": -1.12, "RPBE": -0.85, "optB86b-vdW": -1.1}, "r²SCAN mean Bader charges, e": {"V": 0.89, "N": -1.79}, "r²SCAN chemical potentials, in eV from the pure elements'": {"V-rich": {"V": 0.0, "N": -3.29}, "N-rich": {"V": -1.64, "N": 0.0}}}, "sites": {"on the V site": {"solution energy, eV": {"against pure V": {"r²SCAN": 1.22, "PBEsol": 1.26, "RPBE": 1.16, "optB86b-vdW": 1.22}, "V-rich": {"r²SCAN": 1.22, "PBEsol": 1.26, "RPBE": 1.16, "optB86b-vdW": 1.22}, "N-rich": {"r²SCAN": -0.42, "PBEsol": -0.43, "RPBE": -0.12, "optB86b-vdW": -0.43}}, "agreement": "r²SCAN, PBEsol, RPBE and optB86b-vdW put its value against pure V from 1.16 to 1.26 eV, a spread of 8% of r²SCAN's value.", "in r²SCAN": {"guest's nearest atoms' distances, Å": {"N": [1.96, 2.02, 2.02]}, "guest's Bader charge, e": 0.52, "guest's Bader volume, Å³": 11.5, "guest's moment, μB": 2.86, "relaxation volume, Å³": 0.4, "guest's moment in the other methods, μB": {"PBEsol": 1.43, "RPBE": 2.14, "optB86b-vdW": 1.68}, "those distances in the perfect crystal, Å": {"N": [1.98, 1.98, 1.98]}, "guest's distance from the site, Å": 0.02, "largest move of a host atom, Å": 0.04, "strain energy of the fixed cell, eV": 0.0, "atoms around the guest (x y z from it, Å)": "N -0.81 1.41 1.10; N 1.64 0.01 -1.17; N -0.82 -1.42 -1.17; V -1.63 -0.01 2.20; V 0.83 1.41 2.20; V 0.82 -1.41 2.24; V -2.42 -1.39 -0.01; V 2.41 1.40 -0.01; V 0.81 -1.40 -2.30; V 2.45 -1.38 -0.02; V -0.03 -2.82 -0.02; V -2.45 1.41 0.00; V 0.00 2.83 0.00; V 0.85 1.40 -2.32; V -1.63 -0.04 -2.32; N 1.62 -2.81 1.09; N 1.62 2.81 -1.16; N -3.24 0.00 -1.16"}}, "on the N site": {"solution energy, eV": {"against pure N": {"r²SCAN": 6.19, "PBEsol": 5.99, "RPBE": 5.08, "optB86b-vdW": 5.77}, "V-rich": {"r²SCAN": 2.91, "PBEsol": 2.61, "RPBE": 2.53, "optB86b-vdW": 2.48}, "N-rich": {"r²SCAN": 6.19, "PBEsol": 5.99, "RPBE": 5.08, "optB86b-vdW": 5.77}}, "agreement": "r²SCAN, PBEsol, RPBE and optB86b-vdW put its value against pure N from 5.08 to 6.19 eV, a spread of 18% of r²SCAN's value.", "in r²SCAN": {"guest's nearest atoms' distances, Å": {"V": [2.05, 2.05, 2.05, 2.63, 2.64, 2.64]}, "guest's Bader charge, e": -1.08, "guest's Bader volume, Å³": 14.7, "guest's moment, μB": 0.0, "relaxation volume, Å³": 9.1, "those distances in the perfect crystal, Å": {"V": [1.98, 1.98, 1.98, 1.98, 1.98, 1.98]}, "guest's distance from the site, Å": 0.98, "largest move of a host atom, Å": 0.42, "strain energy of the fixed cell, eV": 0.07, "atoms around the guest (x y z from it, Å)": "V -1.03 -1.77 0.03; V 2.05 0.01 0.03; V -1.02 1.78 0.03; V 0.82 -1.42 -2.06; V -1.65 0.00 -2.06; V 0.82 1.43 -2.06; V 0.82 -1.41 2.35; V -1.63 0.00 2.35; V 0.82 1.42 2.36; N -0.01 -2.88 1.27; N 2.50 -1.42 1.27; N -2.49 -1.45 1.27; N -2.49 1.45 1.27; N 2.50 1.43 1.27; N -0.01 2.88 1.27; V 1.62 -2.80 0.14; V -3.24 0.00 0.14; V 1.62 2.81 0.14; N 0.00 0.00 3.49", "each Wyckoff site's energy over the lowest, with the quicker settings, eV": [["1a", 0.0], ["2d", 0.33]]}}, "added, as an interstitial": {"solution energy, eV": {"r²SCAN": 4.17, "PBEsol": 3.72, "RPBE": 3.65, "optB86b-vdW": 3.55}, "agreement": "r²SCAN, PBEsol, RPBE and optB86b-vdW put it from 3.55 to 4.17 eV, a spread of 15% of r²SCAN's value.", "in r²SCAN": {"form": "The guest lies off the sites, 1.19 Å from the nearest. Empty or shared site: N (1.2 Å from the guest). An atom of N (3.3 Å from the guest) lies off the sites, 1.95 Å from an atom of V.", "guest's nearest atoms' distances, Å": {"V": [2.02, 2.03, 2.03]}, "guest's Bader charge, e": -0.98, "guest's Bader volume, Å³": 13.9, "guest's moment, μB": 0.0, "relaxation volume, Å³": 13.3, "atoms around the guest (x y z from it, Å)": "V 2.02 0.07 0.10; V -0.96 -1.78 0.10; V -1.07 1.72 0.10; V 0.80 1.39 -2.14; V 0.79 -1.39 -2.14; V -1.61 0.01 -2.14; V 0.80 -1.42 2.22; V 0.83 1.40 2.22; V -1.63 0.02 2.22; N 2.51 1.47 -1.10; N 0.01 -2.91 -1.10; N -2.53 1.44 -1.10; N 2.50 -1.45 1.21; N 0.00 2.90 1.21; N -2.51 -1.44 1.21; V 1.67 -2.82 0.02; V 1.60 2.86 0.02; V -3.28 -0.04 0.02; N 0.00 0.00 3.30; N 0.00 0.00 -3.31", "strain energy of the fixed cell, eV": 0.14}}}, "compared": {"V-rich": {"lowest of these sites": {"r²SCAN": "V site", "PBEsol": "V site", "RPBE": "V site", "optB86b-vdW": "V site"}, "each route's highest saddle over the guest on its lowest site, eV": {"as an interstitial": {"r²SCAN": 4.32, "PBEsol": 3.78, "RPBE": 3.88, "optB86b-vdW": 3.63}, "by V vacancies": {"r²SCAN": 5.1, "PBEsol": 5.08, "RPBE": 4.53, "optB86b-vdW": 4.88}}, "lowest of these routes": {"r²SCAN": "as an interstitial", "PBEsol": "as an interstitial", "RPBE": "as an interstitial", "optB86b-vdW": "as an interstitial"}}, "N-rich": {"lowest of these sites": {"r²SCAN": "V site", "PBEsol": "V site", "RPBE": "V site", "optB86b-vdW": "V site"}, "each route's highest saddle over the guest on its lowest site, eV": {"as an interstitial": {"r²SCAN": 5.96, "PBEsol": 5.47, "RPBE": 5.16, "optB86b-vdW": 5.27}, "by V vacancies": {"r²SCAN": 3.45, "PBEsol": 3.39, "RPBE": 3.25, "optB86b-vdW": 3.24}}, "lowest of these routes": {"r²SCAN": "by V vacancies", "PBEsol": "by V vacancies", "RPBE": "by V vacancies", "optB86b-vdW": "by V vacancies"}}}, "notes_on_the_results": {"doubts": ["The route as an interstitial has doubts, which its own record lists."]}, "run_times": ["r²SCAN relaxation of the perfect supercell, in our DFT code (108 atoms): 55 s on 16 vCPUs (AMD EPYC).", "r²SCAN single points at the full cutoff, on the fine mesh with a search for lower electronic states, and on the coarse mesh, in our DFT code (108 atoms): 657 s on 16 vCPUs (AMD EPYC).", "single points in PBEsol, RPBE, optB86b-vdW, in our DFT code (108 atoms): 103 s on 8 vCPUs (AMD EPYC).", "relaxations of a reference crystal or molecule in each functional, in our DFT code, 8 runs (1 to 9 atoms): 8 to 49 s each on 8 vCPUs (AMD EPYC).", "a search for single sites' forms with the learned potential PET-MAD-S 1.6, which only proposes structures, 2 runs (108 atoms): 64 to 394 s each on 4 vCPUs (AMD EPYC).", "r²SCAN relaxations of one site, in our DFT code, 2 runs (108 atoms): 391 to 1,321 s each on 8 vCPUs (Intel Xeon 6975P-C).", "r²SCAN single points at the full cutoff, on the fine mesh with a search for lower electronic states, and on the coarse mesh, in our DFT code, 6 runs (108 to 109 atoms): 29 to 47 s each on one H100.", "single points in PBEsol, RPBE, optB86b-vdW, in our DFT code, 3 runs (108 to 109 atoms): 14 to 74 s each on one H100.", "a search for forms and paths with the learned potential PET-MAD-S 1.6, which only proposes structures (109 atoms): 2,063 s on 8 vCPUs (AMD EPYC).", "a stretch of the search for the lowest path, which is many r²SCAN relaxations and elastic bands, in our DFT code (109 atoms): 1,537 s on one H100."]}